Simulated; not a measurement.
{"material": "TaPd₂ on InP(110)", "family": "metallic compounds on III–V and II–VI semiconductors", "design": {"semiconductor": "InP", "face": "(110)", "contact": "TaPd2"}, "name": "TaPd₂ on InP(110)", "semiconductor": "InP", "semiconductor_face": "(110)", "contact": "TaPd2", "contact_structure": "relaxed from COD 1523675", "contact_space_group": "Immm", "spin": "none, so any magnetic order is left out", "terminating_element": null, "segregated_element": null, "method": "Periodic cells of alternating semiconductor and contact, each with two interfaces and its own orientation of the contact, which takes the strain. The learned potential PET-MAD chose each cell's endings and arrangement. Our DFT code then relaxed all but the semiconductor's middle in r²SCAN (PAW, 480 eV). A barrier joins r²SCAN's Fermi level to the bulk's HSE06 band edges through the electrostatic potential in that middle, with spin–orbit coupling in the valence edge. It and the interface energy are means of the cell's two interfaces. The interface energy is against the bulk semiconductor and the strained contact, whose strain energy is the learned potential's, at the chemical potentials given, which are in the middle of any range that is left free, and against the pure element for any added atoms. That with no reservoir has each cell at the potentials that favour it least, of those that the two crystals allow. A relaxation has settled once its forces are under 0.12 eV/Å and the next step promises under 0.03 eV, or once they are under 0.35 eV/Å and two steps have gained under 0.03 eV.", "check_against_measurements": {"summary": "This method failed its comparison with measurements on such contacts. Against 47 published barriers of cleanly laid contacts on III–V crystals, nearly all pure metals and two on an antimony-covered face, it was 0.30 eV off (root mean square), and 0.19 eV too low on average. The difference between two contacts on one crystal was 0.22 eV off, which is worse than the 0.17 eV of predicting none, though the difference between two semiconductors under one metal did beat that. These compounds, the ordered alloys and interface energies are unchecked. So these values are this method's, and aren't known to be a real contact's.", "properties": {}}, "notes": ["every interface is clean and at 0 K; the search lets the outer 3 to 4 Å of each crystal mix, which for a reactive metal can take up most or all of the contact, as that may be only 11 Å thick", "the search is short and can miss the lowest arrangement, and the barriers have no image lowering or band bending", "the k-mesh is shifted to leave out the zone's centre, so states at a band's very edge aren't sampled; a negative barrier means that the Fermi level lies in the band, and its size is rough", "VASP supplied the band edges' small steps from the k-mesh to the true extrema, and the spin–orbit shift"], "caution": "Some of these results are doubtful; see the notes after them.", "electron_barrier_eV": 0.25, "hole_barrier_eV": 1.08, "hse06_band_gap_eV": 1.34, "interface_energy_J_per_m2": 0.57, "interface_energy_with_no_reservoir_J_per_m2": 0.99, "values_are": "means over the cells", "cells_without_a_result": 0, "barrier_standard_error_eV": 0.09, "barrier_standard_error_is": "from these cells' scatter", "chemical_potentials_against_the_elements_eV": {"In": -0.38, "P": -0.38, "Ta": -0.7, "Pd": -0.35}, "cells": [{"contact_face": "(001)", "contact_strains_percent": [2.7, -3.4], "area_angstrom2": 98.6, "formula": "In52P50Pd74Ta27", "electron_barrier_eV": 0.38, "hole_barrier_eV": 0.96, "interface_energy_J_per_m2": 0.48, "rough_electron_barriers_at_the_semiconductors_upper_and_lower_faces_from_the_field_in_its_middle_eV": [0.29, 0.47], "k_mesh": [4, 2, 1], "largest_force_eV_per_angstrom": 0.057, "relaxation_settled": true, "thickest_mixed_layer_angstrom": 2.1, "contact_atoms": 101, "contact_atoms_over_3.6_angstrom_from_the_semiconductors": 60, "structure_from_the_learned_potential": {"lattice_angstrom": [[8.349, 0.0, 0.0], [0.0, 11.807, 0.0], [2.672, -4.886, 41.453]], "species": ["Ta", "Ta", "Ta", "Ta", "Ta", "Ta", "Ta", "Ta", "Ta", "Pd", "Pd", "Pd", "Pd", "Pd", "Pd", "Pd", "Pd", "Pd", "Pd", "Pd", "Pd", "Pd", "Pd", "Pd", "In", "In", "Pd", "P", "P", "P", "In", "In", "Pd", "Pd", "Pd", "P", "In", "In", "P", "In", "P", "In", "P", "P", "P", "In", "P", "In", "In", "P", "In", "In", "In", "In", "In", "P", "P", "P", "P", "In", "In", "In", "In", "P", "P", "P", "P", "In", "In", "In", "In", "P", "P", "P", "P", "In", "In", "In", "In", "P", "P", "P", "P", "In", "In", "In", "In", "P", "P", "P", "P", "In", "In", "In", "In", "P", "P", "P", "P", "In", "P", "P", "In", "In", "P", "In", "P", "P", "In", "P", "In", "In", "P", "In", "P", "P", "In", "In", "P", "P", "In", "P", "In", "Pd", "Pd", "In", "Pd", "In", "P", "P", "P", "Pd", "Pd", "In", "In", "Pd", "Pd", "Pd", "Pd", "Pd", "Pd", "Pd", "Pd", "Pd", "Pd", "Pd", "Pd", "Pd", "Pd", "Ta", "Ta", "Ta", "Ta", "Ta", "Ta", "Ta", "Ta", "Ta", "Pd", "Pd", "Pd", "Pd", "Pd", "Pd", "Pd", "Pd", "Pd", "Pd", "Pd", "Pd", "Pd", "Pd", "Pd", "Pd", "Pd", "Pd", "Ta", "Ta", "Ta", "Ta", "Ta", "Ta", "Ta", "Ta", "Ta", "Pd", "Pd", "Pd", "Pd", "Pd", "Pd", "Pd", "Pd", "Pd", "Pd", "Pd", "Pd", "Pd", "Pd", "Pd", "Pd", "Pd", "Pd"], "cartesian_positions_angstrom": [[7.813, 4.56, -15.612], [3.188, 5.831, -15.598], [0.382, 1.917, -15.542], [5.021, 0.585, -15.536], [2.257, 8.466, -15.498], [1.332, 11.099, -15.517], [4.096, 3.215, -15.51], [5.984, 9.767, -15.473], [6.906, 7.162, -15.48], [2.678, 1.285, -14.184], [6.443, 2.597, -14.188], [7.354, 11.746, -14.172], [4.537, 7.758, -14.144], [3.642, 10.404, -14.149], [5.468, 5.174, -14.144], [1.764, 3.889, -14.153], [0.022, 9.136, -14.11], [0.913, 6.541, -14.116], [6.915, 7.169, -12.771], [5.053, 0.638, -12.742], [5.937, 9.748, -12.687], [1.345, 11.15, -12.715], [4.062, 3.188, -12.617], [0.334, 2.004, -12.607], [7.839, 4.603, -12.545], [2.872, 5.642, -12.37], [2.5, 8.336, -12.337], [2.502, 1.468, -11.79], [6.315, 2.37, -11.773], [4.888, 7.792, -11.704], [3.614, 10.715, -11.379], [7.38, 11.713, -11.341], [8.323, 9.082, -11.33], [5.284, 5.46, -11.342], [0.676, 6.401, -11.023], [0.213, 4.623, -9.562], [2.208, 2.986, -9.543], [1.931, 8.464, -9.549], [4.249, 4.566, -9.446], [6.131, 8.778, -9.372], [8.174, 10.362, -9.324], [6.396, 3.23, -9.26], [3.949, 10.068, -9.031], [2.101, 1.544, -7.382], [6.28, 1.51, -7.353], [0.019, 5.857, -7.314], [6.275, 7.317, -7.294], [4.15, 5.918, -7.292], [4.155, 0.053, -7.269], [2.048, 7.344, -7.26], [0.029, 0.059, -7.256], [2.087, 2.952, -5.218], [2.087, 8.855, -5.218], [6.262, 2.952, -5.218], [6.262, 8.855, -5.218], [0.0, 10.331, -5.218], [0.0, 4.428, -5.218], [4.174, 10.331, -5.218], [4.174, 4.428, -5.218], [4.174, 5.904, -3.131], [4.174, 0.0, -3.131], [0.0, 5.904, -3.131], [0.0, 0.0, -3.131], [2.087, 1.476, -3.131], [2.087, 7.38, -3.131], [6.262, 1.476, -3.131], [6.262, 7.38, -3.131], [6.262, 8.855, -1.044], [6.262, 2.952, -1.044], [2.087, 8.855, -1.044], [2.087, 2.952, -1.044], [4.174, 4.428, -1.044], [4.174, 10.331, -1.044], [0.0, 4.428, -1.044], [0.0, 10.331, -1.044], [0.0, 0.0, 1.044], [0.0, 5.904, 1.044], [4.174, 0.0, 1.044], [4.174, 5.904, 1.044], [6.262, 7.38, 1.044], [6.262, 1.476, 1.044], [2.087, 7.38, 1.044], [2.087, 1.476, 1.044], [2.087, 2.952, 3.131], [2.087, 8.855, 3.131], [6.262, 2.952, 3.131], [6.262, 8.855, 3.131], [0.0, 10.331, 3.131], [0.0, 4.428, 3.131], [4.174, 10.331, 3.131], [4.174, 4.428, 3.131], [4.174, 5.904, 5.218], [4.174, 0.0, 5.218], [0.0, 5.904, 5.218], [0.0, 0.0, 5.218], [2.087, 1.476, 5.218], [2.087, 7.38, 5.218], [6.262, 1.476, 5.218], [6.262, 7.38, 5.218], [6.252, 8.867, 7.288], [8.344, 4.396, 7.298], [4.165, 10.352, 7.29], [2.091, 8.842, 7.298], [6.249, 2.962, 7.302], [0.006, 10.335, 7.31], [2.081, 2.958, 7.314], [4.166, 4.414, 7.325], [6.279, 7.268, 9.277], [4.188, 0.132, 9.293], [2.081, 7.221, 9.292], [8.326, 0.082, 9.332], [8.325, 5.785, 9.434], [6.265, 1.581, 9.47], [4.211, 5.779, 9.496], [2.068, 1.551, 9.49], [4.17, 10.169, 11.075], [2.067, 8.821, 11.182], [6.244, 8.722, 11.312], [8.224, 10.338, 11.387], [8.2, 4.614, 11.72], [2.025, 2.76, 11.766], [4.342, 4.582, 11.778], [6.336, 2.613, 11.894], [2.128, 5.296, 12.479], [6.281, 5.539, 12.966], [8.056, 0.343, 13.343], [0.79, 9.441, 13.374], [4.483, 10.85, 13.421], [1.715, 7.264, 13.75], [3.293, 1.444, 13.763], [5.656, 7.829, 13.763], [5.736, 1.248, 14.324], [3.963, 6.244, 14.444], [0.243, 4.772, 14.496], [4.89, 3.755, 14.6], [1.234, 2.271, 14.597], [6.746, 10.06, 14.671], [7.762, 7.376, 14.663], [3.156, 8.843, 14.741], [2.123, 11.46, 14.754], [2.595, 4.254, 16.125], [7.231, 2.922, 16.127], [8.076, 0.29, 16.125], [6.304, 5.534, 16.147], [1.693, 6.843, 16.133], [0.752, 9.468, 16.14], [3.567, 1.658, 16.154], [5.418, 8.133, 16.156], [4.517, 10.837, 16.164], [1.193, 2.264, 17.479], [2.124, 11.457, 17.488], [6.784, 10.116, 17.495], [3.094, 8.849, 17.504], [7.728, 7.494, 17.52], [3.996, 6.196, 17.508], [5.859, 0.982, 17.535], [0.286, 4.886, 17.588], [4.918, 3.59, 17.63], [5.394, 8.172, 18.905], [1.702, 6.872, 18.901], [6.322, 5.556, 18.933], [4.467, 10.806, 18.906], [0.757, 9.487, 18.903], [3.514, 1.607, 18.911], [8.169, 0.301, 18.905], [2.596, 4.233, 18.924], [7.255, 2.926, 18.933], [3.076, 8.831, 20.321], [7.719, 7.522, 20.323], [4.0, 6.202, 20.325], [2.142, 11.451, 20.32], [6.783, 10.143, 20.318], [1.216, 2.269, 20.329], [5.851, 0.962, 20.325], [0.294, 4.903, 20.345], [4.926, 3.579, 20.355], [0.748, 9.485, 21.713], [5.389, 8.173, 21.715], [1.683, 6.861, 21.726], [8.17, 0.303, 21.713], [4.462, 10.795, 21.711], [7.249, 2.929, 21.735], [3.531, 1.612, 21.729], [6.318, 5.552, 21.735], [2.605, 4.235, 21.74], [3.067, 8.828, 23.113], [7.708, 7.519, 23.113], [4.003, 6.206, 23.121], [2.143, 11.452, 23.103], [6.781, 10.145, 23.115], [1.218, 2.271, 23.13], [5.856, 0.964, 23.11], [0.293, 4.897, 23.134], [4.933, 3.586, 23.138], [0.738, 9.482, 24.526], [5.387, 8.174, 24.522], [1.678, 6.861, 24.531], [8.172, 0.305, 24.528], [4.461, 10.798, 24.515], [7.261, 2.933, 24.552], [3.54, 1.628, 24.534], [6.326, 5.546, 24.548], [2.612, 4.244, 24.55]]}, "structure_relaxed_in_r2scan": {"lattice_angstrom": [[8.349, 0.0, 0.0], [0.0, 11.807, 0.0], [2.667, -4.889, 41.457]], "species": ["Ta", "Ta", "Ta", "Ta", "Ta", "Ta", "Ta", "Ta", "Ta", "Pd", "Pd", "Pd", "Pd", "Pd", "Pd", "Pd", "Pd", "Pd", "Pd", "Pd", "Pd", "Pd", "Pd", "Pd", "In", "In", "Pd", "P", "P", "P", "In", "In", "Pd", "Pd", "Pd", "P", "In", "In", "P", "In", "P", "In", "P", "P", "P", "In", "P", "In", "In", "P", "In", "In", "In", "In", "In", "P", "P", "P", "P", "In", "In", "In", "In", "P", "P", "P", "P", "In", "In", "In", "In", "P", "P", "P", "P", "In", "In", "In", "In", "P", "P", "P", "P", "In", "In", "In", "In", "P", "P", "P", "P", "In", "In", "In", "In", "P", "P", "P", "P", "In", "P", "P", "In", "In", "P", "In", "P", "P", "In", "P", "In", "In", "P", "In", "P", "P", "In", "In", "P", "P", "In", "P", "In", "Pd", "Pd", "In", "Pd", "In", "P", "P", "P", "Pd", "Pd", "In", "In", "Pd", "Pd", "Pd", "Pd", "Pd", "Pd", "Pd", "Pd", "Pd", "Pd", "Pd", "Pd", "Pd", "Pd", "Ta", "Ta", "Ta", "Ta", "Ta", "Ta", "Ta", "Ta", "Ta", "Pd", "Pd", "Pd", "Pd", "Pd", "Pd", "Pd", "Pd", "Pd", "Pd", "Pd", "Pd", "Pd", "Pd", "Pd", "Pd", "Pd", "Pd", "Ta", "Ta", "Ta", "Ta", "Ta", "Ta", "Ta", "Ta", "Ta", "Pd", "Pd", "Pd", "Pd", "Pd", "Pd", "Pd", "Pd", "Pd", "Pd", "Pd", "Pd", "Pd", "Pd", "Pd", "Pd", "Pd", "Pd"], "cartesian_positions_angstrom": [[7.839, 4.561, -15.626], [3.196, 5.832, -15.601], [0.385, 1.926, -15.555], [5.039, 0.592, -15.551], [2.259, 8.463, -15.515], [1.339, 11.1, -15.515], [4.112, 3.221, -15.513], [5.992, 9.775, -15.487], [6.904, 7.158, -15.505], [2.678, 1.287, -14.166], [6.471, 2.587, -14.163], [7.362, 11.723, -14.17], [4.539, 7.776, -14.148], [3.64, 10.423, -14.151], [5.48, 5.183, -14.152], [1.791, 3.882, -14.163], [0.036, 9.131, -14.105], [0.909, 6.539, -14.134], [6.918, 7.164, -12.806], [5.071, 0.646, -12.763], [5.95, 9.745, -12.684], [1.336, 11.112, -12.718], [4.112, 3.207, -12.658], [0.372, 1.997, -12.601], [7.832, 4.598, -12.551], [2.883, 5.642, -12.393], [2.479, 8.329, -12.356], [2.545, 1.465, -11.801], [6.382, 2.336, -11.75], [4.897, 7.81, -11.748], [3.624, 10.723, -11.404], [7.39, 11.705, -11.35], [8.299, 9.054, -11.3], [5.274, 5.499, -11.31], [0.686, 6.366, -11.029], [0.198, 4.617, -9.533], [2.169, 2.964, -9.559], [1.931, 8.466, -9.566], [4.215, 4.536, -9.446], [6.11, 8.782, -9.394], [8.149, 10.37, -9.318], [6.388, 3.232, -9.272], [3.938, 10.081, -9.047], [2.086, 1.542, -7.377], [6.27, 1.514, -7.348], [0.018, 5.868, -7.309], [6.265, 7.322, -7.298], [4.14, 5.914, -7.303], [4.148, 0.06, -7.269], [2.047, 7.359, -7.258], [0.016, 0.057, -7.255], [2.087, 2.952, -5.218], [2.087, 8.855, -5.218], [6.262, 2.952, -5.218], [6.262, 8.855, -5.218], [0.0, 10.331, -5.218], [0.0, 4.428, -5.218], [4.174, 10.331, -5.218], [4.174, 4.428, -5.218], [4.174, 5.904, -3.131], [4.174, 0.0, -3.131], [0.0, 5.904, -3.131], [0.0, 0.0, -3.131], [2.087, 1.476, -3.131], [2.087, 7.38, -3.131], [6.262, 1.476, -3.131], [6.262, 7.38, -3.131], [6.262, 8.855, -1.044], [6.262, 2.952, -1.044], [2.087, 8.855, -1.044], [2.087, 2.952, -1.044], [4.174, 4.428, -1.044], [4.174, 10.331, -1.044], [0.0, 4.428, -1.044], [0.0, 10.331, -1.044], [0.0, 0.0, 1.044], [0.0, 5.904, 1.044], [4.174, 0.0, 1.044], [4.174, 5.904, 1.044], [6.262, 7.38, 1.044], [6.262, 1.476, 1.044], [2.087, 7.38, 1.044], [2.087, 1.476, 1.044], [2.087, 2.952, 3.131], [2.087, 8.855, 3.131], [6.262, 2.952, 3.131], [6.262, 8.855, 3.131], [0.0, 10.331, 3.131], [0.0, 4.428, 3.131], [4.174, 10.331, 3.131], [4.174, 4.428, 3.131], [4.174, 5.904, 5.218], [4.174, 0.0, 5.218], [0.0, 5.904, 5.218], [0.0, 0.0, 5.218], [2.087, 1.476, 5.218], [2.087, 7.38, 5.218], [6.262, 1.476, 5.218], [6.262, 7.38, 5.218], [6.26, 8.862, 7.296], [8.351, 4.397, 7.297], [4.167, 10.334, 7.286], [2.09, 8.834, 7.304], [6.258, 2.95, 7.312], [0.009, 10.325, 7.301], [2.089, 2.946, 7.321], [4.173, 4.412, 7.312], [6.29, 7.268, 9.296], [4.209, 0.118, 9.286], [2.088, 7.223, 9.309], [8.351, 0.065, 9.329], [8.331, 5.777, 9.444], [6.284, 1.56, 9.463], [4.224, 5.782, 9.482], [2.091, 1.535, 9.483], [4.216, 10.165, 11.096], [2.08, 8.843, 11.197], [6.27, 8.696, 11.362], [8.235, 10.332, 11.39], [8.201, 4.579, 11.721], [1.979, 2.751, 11.771], [4.316, 4.557, 11.73], [6.314, 2.622, 11.887], [2.12, 5.287, 12.536], [6.243, 5.6, 12.969], [8.09, 0.333, 13.334], [0.814, 9.424, 13.392], [4.465, 10.915, 13.433], [1.734, 7.256, 13.787], [3.279, 1.478, 13.769], [5.63, 7.819, 13.816], [5.804, 1.272, 14.34], [3.935, 6.237, 14.507], [0.186, 4.775, 14.492], [4.899, 3.761, 14.591], [1.229, 2.297, 14.63], [6.742, 10.076, 14.654], [7.755, 7.39, 14.691], [3.192, 8.848, 14.731], [2.117, 11.465, 14.766], [2.582, 4.267, 16.138], [7.258, 2.926, 16.152], [8.065, 0.295, 16.115], [6.295, 5.541, 16.161], [1.688, 6.871, 16.135], [0.746, 9.502, 16.143], [3.58, 1.662, 16.137], [5.422, 8.141, 16.158], [4.529, 10.857, 16.162], [1.194, 2.262, 17.49], [2.135, 11.46, 17.494], [6.794, 10.135, 17.489], [3.086, 8.864, 17.522], [7.732, 7.508, 17.547], [3.994, 6.201, 17.531], [5.865, 0.998, 17.557], [0.285, 4.896, 17.599], [4.921, 3.602, 17.626], [5.394, 8.175, 18.902], [1.698, 6.873, 18.906], [6.322, 5.56, 18.938], [4.473, 10.811, 18.904], [0.753, 9.488, 18.905], [3.519, 1.616, 18.9], [8.174, 0.309, 18.9], [2.6, 4.237, 18.926], [7.256, 2.936, 18.939], [3.073, 8.839, 20.324], [7.719, 7.525, 20.33], [4.003, 6.206, 20.332], [2.144, 11.455, 20.318], [6.786, 10.144, 20.313], [1.219, 2.27, 20.328], [5.853, 0.964, 20.322], [0.299, 4.904, 20.342], [4.924, 3.58, 20.346], [0.75, 9.488, 21.714], [5.391, 8.175, 21.719], [1.691, 6.867, 21.74], [8.177, 0.308, 21.709], [4.469, 10.798, 21.703], [7.253, 2.933, 21.74], [3.53, 1.613, 21.722], [6.324, 5.554, 21.746], [2.611, 4.24, 21.746], [3.072, 8.833, 23.117], [7.71, 7.518, 23.116], [4.007, 6.206, 23.128], [2.144, 11.459, 23.106], [6.783, 10.141, 23.107], [1.219, 2.275, 23.12], [5.857, 0.966, 23.11], [0.294, 4.897, 23.134], [4.933, 3.588, 23.133], [0.742, 9.482, 24.534], [5.392, 8.179, 24.541], [1.687, 6.865, 24.532], [8.172, 0.302, 24.524], [4.47, 10.798, 24.51], [7.259, 2.928, 24.554], [3.543, 1.622, 24.53], [6.324, 5.548, 24.55], [2.608, 4.239, 24.556]]}}, {"contact_face": "(010)", "contact_strains_percent": [2.5, -1.1], "area_angstrom2": 49.3, "formula": "In26P25Pd29Ta12", "electron_barrier_eV": 0.27, "hole_barrier_eV": 1.06, "interface_energy_J_per_m2": 0.56, "k_mesh": [4, 4, 1], "largest_force_eV_per_angstrom": 0.088, "relaxation_settled": true, "thickest_mixed_layer_angstrom": 1.5, "contact_atoms": 41, "contact_atoms_over_3.6_angstrom_from_the_semiconductors": 22, "structure_from_the_learned_potential": {"lattice_angstrom": [[0.0, 5.904, 0.0], [-8.349, 0.0, 0.0], [-0.753, -2.256, 38.747]], "species": ["Ta", "Pd", "Ta", "Pd", "Pd", "Pd", "P", "Pd", "Pd", "Pd", "In", "In", "P", "In", "P", "In", "P", "In", "In", "P", "P", "In", "P", "In", "In", "In", "P", "P", "In", "In", "P", "P", "In", "In", "P", "P", "In", "In", "P", "P", "In", "In", "P", "P", "In", "In", "P", "P", "P", "In", "In", "P", "P", "In", "In", "P", "Pd", "In", "Pd", "In", "P", "P", "Pd", "Pd", "Ta", "Ta", "Pd", "Pd", "Pd", "Pd", "Pd", "Ta", "Pd", "Ta", "Ta", "Ta", "Pd", "Pd", "Pd", "Pd", "Ta", "Ta", "Pd", "Pd", "Pd", "Pd", "Ta", "Ta", "Pd", "Pd", "Pd", "Pd"], "cartesian_positions_angstrom": [[-4.245, 1.643, -15.574], [-6.974, 4.591, -15.59], [-4.216, 4.58, -15.577], [-1.431, 4.553, -15.562], [-7.007, 1.701, -15.56], [-1.475, 1.728, -15.51], [-0.062, 0.198, -14.401], [-5.604, 0.153, -13.688], [-2.794, 0.101, -13.659], [-5.454, 3.073, -13.562], [-8.136, 3.312, -13.404], [-2.749, 3.156, -13.337], [-6.179, 1.664, -11.652], [-8.253, 0.096, -11.552], [-2.11, 1.47, -11.452], [-4.228, 5.86, -11.35], [-8.329, 4.46, -9.459], [-6.27, 2.93, -9.422], [-2.058, 2.957, -9.367], [-4.174, 4.383, -9.33], [-6.27, 1.476, -7.319], [-8.338, 5.883, -7.317], [-2.067, 1.467, -7.296], [-4.176, 5.919, -7.286], [-2.087, 2.952, -5.218], [-6.262, 2.952, -5.218], [-4.174, 4.428, -5.218], [0.0, 4.428, -5.218], [0.0, 0.0, -3.131], [-4.174, 0.0, -3.131], [-2.087, 1.476, -3.131], [-6.262, 1.476, -3.131], [-6.262, 2.952, -1.044], [-2.087, 2.952, -1.044], [0.0, 4.428, -1.044], [-4.174, 4.428, -1.044], [-4.174, 0.0, 1.044], [0.0, 0.0, 1.044], [-6.262, 1.476, 1.044], [-2.087, 1.476, 1.044], [-2.087, 2.952, 3.131], [-6.262, 2.952, 3.131], [-4.174, 4.428, 3.131], [0.0, 4.428, 3.131], [0.0, 0.0, 5.218], [-4.174, 0.0, 5.218], [-2.087, 1.476, 5.218], [-6.262, 1.476, 5.218], [-4.217, 4.418, 7.269], [-6.264, 2.928, 7.302], [-2.137, 2.948, 7.311], [-8.341, 4.401, 7.332], [-2.163, 1.316, 9.296], [-8.258, 0.068, 9.333], [-4.272, 5.671, 9.487], [-6.095, 1.702, 9.556], [-5.007, 3.525, 11.063], [-2.392, 2.466, 11.539], [-2.477, 5.3, 11.633], [-7.486, 2.403, 11.69], [-0.018, 5.276, 11.851], [-4.829, 5.334, 12.522], [-6.343, 0.869, 13.672], [-3.537, 0.974, 13.693], [-0.817, 0.864, 13.695], [-0.818, 3.834, 13.71], [-6.338, 3.844, 13.712], [-3.568, 3.786, 13.748], [-7.743, 2.339, 15.555], [-2.178, 5.316, 15.6], [-7.754, 5.309, 15.594], [-4.978, 2.355, 15.617], [-2.168, 2.351, 15.634], [-4.954, 5.316, 15.652], [-0.781, 3.828, 17.483], [-0.781, 0.879, 17.495], [-6.35, 3.827, 17.491], [-6.35, 0.882, 17.503], [-3.585, 3.83, 17.501], [-3.585, 0.881, 17.508], [-4.965, 2.354, 19.399], [-4.964, 5.301, 19.393], [-2.172, 2.357, 19.392], [-2.17, 5.301, 19.385], [-7.756, 2.358, 19.398], [-7.757, 5.298, 19.394], [-0.8, 0.872, 21.254], [-0.794, 3.824, 21.261], [-6.348, 0.866, 21.285], [-6.34, 3.838, 21.296], [-3.586, 0.864, 21.288], [-3.573, 3.837, 21.304]]}, "structure_relaxed_in_r2scan": {"lattice_angstrom": [[0.0, 5.904, 0.0], [-8.349, 0.0, 0.0], [-0.739, -2.244, 38.787]], "species": ["Ta", "Pd", "Ta", "Pd", "Pd", "Pd", "P", "Pd", "Pd", "Pd", "In", "In", "P", "In", "P", "In", "P", "In", "In", "P", "P", "In", "P", "In", "In", "In", "P", "P", "In", "In", "P", "P", "In", "In", "P", "P", "In", "In", "P", "P", "In", "In", "P", "P", "In", "In", "P", "P", "P", "In", "In", "P", "P", "In", "In", "P", "Pd", "In", "Pd", "In", "P", "P", "Pd", "Pd", "Ta", "Ta", "Pd", "Pd", "Pd", "Pd", "Pd", "Ta", "Pd", "Ta", "Ta", "Ta", "Pd", "Pd", "Pd", "Pd", "Ta", "Ta", "Pd", "Pd", "Pd", "Pd", "Ta", "Ta", "Pd", "Pd", "Pd", "Pd"], "cartesian_positions_angstrom": [[-4.269, 1.638, -15.591], [-6.948, 4.586, -15.618], [-4.209, 4.585, -15.57], [-1.446, 4.525, -15.585], [-7.013, 1.708, -15.558], [-1.504, 1.703, -15.529], [-0.069, 0.184, -14.45], [-5.602, 0.132, -13.668], [-2.805, 0.04, -13.654], [-5.459, 3.061, -13.542], [-8.143, 3.325, -13.479], [-2.754, 3.09, -13.319], [-6.173, 1.654, -11.644], [-8.264, 0.088, -11.636], [-2.1, 1.476, -11.395], [-4.219, 5.884, -11.323], [-8.317, 4.492, -9.479], [-6.276, 2.935, -9.422], [-2.028, 2.977, -9.345], [-4.167, 4.372, -9.32], [-6.265, 1.483, -7.314], [-8.33, 5.89, -7.327], [-2.062, 1.471, -7.285], [-4.17, 5.926, -7.295], [-2.087, 2.952, -5.218], [-6.262, 2.952, -5.218], [-4.174, 4.428, -5.218], [0.0, 4.428, -5.218], [0.0, 0.0, -3.131], [-4.174, 0.0, -3.131], [-2.087, 1.476, -3.131], [-6.262, 1.476, -3.131], [-6.262, 2.952, -1.044], [-2.087, 2.952, -1.044], [0.0, 4.428, -1.044], [-4.174, 4.428, -1.044], [-4.174, 0.0, 1.044], [0.0, 0.0, 1.044], [-6.262, 1.476, 1.044], [-2.087, 1.476, 1.044], [-2.087, 2.952, 3.131], [-6.262, 2.952, 3.131], [-4.174, 4.428, 3.131], [0.0, 4.428, 3.131], [0.0, 0.0, 5.218], [-4.174, 0.0, 5.218], [-2.087, 1.476, 5.218], [-6.262, 1.476, 5.218], [-4.204, 4.429, 7.269], [-6.252, 2.941, 7.3], [-2.129, 2.963, 7.311], [-8.33, 4.416, 7.328], [-2.135, 1.314, 9.256], [-8.198, 0.103, 9.325], [-4.273, 5.682, 9.506], [-6.059, 1.731, 9.545], [-5.063, 3.564, 11.066], [-2.383, 2.438, 11.518], [-2.496, 5.265, 11.677], [-7.516, 2.395, 11.688], [-0.093, 5.301, 11.807], [-4.838, 5.31, 12.573], [-6.347, 0.88, 13.675], [-3.53, 0.973, 13.7], [-0.806, 0.858, 13.711], [-0.822, 3.824, 13.696], [-6.344, 3.795, 13.715], [-3.556, 3.736, 13.75], [-7.751, 2.343, 15.598], [-2.184, 5.3, 15.626], [-7.744, 5.292, 15.622], [-4.986, 2.343, 15.619], [-2.159, 2.341, 15.673], [-4.964, 5.302, 15.656], [-0.783, 3.826, 17.501], [-0.784, 0.868, 17.509], [-6.342, 3.812, 17.525], [-6.349, 0.88, 17.534], [-3.598, 3.82, 17.526], [-3.592, 0.87, 17.536], [-4.961, 2.348, 19.422], [-4.962, 5.293, 19.4], [-2.17, 2.352, 19.394], [-2.159, 5.295, 19.406], [-7.765, 2.353, 19.401], [-7.763, 5.288, 19.396], [-0.793, 0.875, 21.282], [-0.789, 3.828, 21.313], [-6.344, 0.852, 21.289], [-6.338, 3.85, 21.296], [-3.588, 0.86, 21.299], [-3.576, 3.832, 21.309]]}}, {"contact_face": "(001)", "contact_strains_percent": [2.7, -3.4], "area_angstrom2": 98.6, "formula": "In51P51Pd72Ta27", "electron_barrier_eV": 0.36, "hole_barrier_eV": 0.97, "interface_energy_J_per_m2": 0.56, "rough_electron_barriers_at_the_semiconductors_upper_and_lower_faces_from_the_field_in_its_middle_eV": [0.48, 0.25], "k_mesh": [4, 2, 1], "largest_force_eV_per_angstrom": 0.088, "relaxation_settled": true, "thickest_mixed_layer_angstrom": 3.1, "contact_atoms": 99, "contact_atoms_over_3.6_angstrom_from_the_semiconductors": 47, "structure_from_the_learned_potential": {"lattice_angstrom": [[8.349, 0.0, 0.0], [0.0, 11.807, 0.0], [2.532, 3.941, 40.857]], "species": ["Ta", "Ta", "Ta", "Ta", "Ta", "Ta", "Ta", "Ta", "Ta", "P", "Pd", "Pd", "Pd", "Pd", "Pd", "Pd", "Pd", "Pd", "P", "P", "Pd", "Pd", "Pd", "Pd", "Pd", "In", "P", "Pd", "In", "Pd", "Pd", "In", "In", "In", "P", "P", "In", "P", "In", "P", "In", "P", "In", "P", "In", "In", "In", "P", "P", "In", "In", "In", "In", "P", "P", "P", "P", "In", "In", "In", "In", "P", "P", "P", "P", "In", "In", "In", "In", "P", "P", "P", "P", "In", "In", "In", "In", "P", "P", "P", "P", "In", "In", "In", "In", "P", "P", "P", "P", "In", "In", "In", "In", "P", "P", "P", "P", "In", "P", "In", "P", "In", "P", "In", "P", "P", "In", "P", "P", "In", "In", "In", "P", "In", "In", "P", "P", "P", "Pd", "P", "In", "In", "Pd", "Pd", "Pd", "In", "Pd", "Pd", "Pd", "Pd", "In", "In", "Pd", "Pd", "Pd", "P", "P", "P", "Pd", "Pd", "Pd", "Pd", "Pd", "Pd", "Pd", "Pd", "Pd", "Ta", "Ta", "Ta", "Ta", "Ta", "Ta", "Ta", "Ta", "Ta", "Pd", "Pd", "Pd", "Pd", "Pd", "Pd", "Pd", "Pd", "Pd", "Pd", "Pd", "Pd", "Pd", "Pd", "Pd", "Pd", "Pd", "Pd", "Ta", "Ta", "Ta", "Ta", "Ta", "Ta", "Ta", "Ta", "Ta", "Pd", "Pd", "Pd", "Pd", "Pd", "Pd", "Pd", "Pd", "Pd", "Pd", "Pd", "Pd", "Pd", "Pd", "Pd", "Pd", "Pd", "Pd"], "cartesian_positions_angstrom": [[3.863, 1.951, -15.332], [0.928, 6.005, -15.258], [3.829, 5.946, -15.242], [3.892, 9.869, -15.104], [6.706, 2.054, -15.136], [6.598, 5.854, -15.128], [6.69, 9.915, -15.052], [1.105, 2.109, -14.994], [1.13, 9.817, -14.914], [8.077, 3.993, -13.919], [5.321, 0.174, -13.776], [5.229, 7.768, -13.75], [4.886, 3.975, -13.776], [7.983, 7.821, -13.658], [8.08, 0.105, -13.654], [2.533, 0.117, -13.607], [2.437, 7.478, -13.499], [2.128, 4.597, -13.388], [3.046, 2.415, -13.109], [2.996, 9.738, -12.841], [6.903, 5.453, -12.37], [6.53, 9.834, -12.424], [6.716, 2.551, -12.424], [1.034, 2.213, -11.98], [0.887, 9.874, -11.949], [4.134, 5.765, -11.79], [6.497, 7.619, -11.573], [4.446, 11.355, -11.36], [0.954, 6.541, -11.364], [4.212, 8.494, -11.248], [4.127, 2.408, -11.12], [7.083, 0.335, -11.079], [2.045, 0.242, -10.594], [6.404, 2.993, -9.613], [0.036, 4.654, -9.606], [4.217, 4.472, -9.529], [2.014, 8.591, -9.486], [8.323, 10.41, -9.454], [2.021, 3.079, -9.413], [4.064, 10.29, -9.326], [6.239, 8.864, -9.202], [6.296, 1.564, -7.392], [4.15, 5.86, -7.338], [2.098, 1.529, -7.332], [8.35, 5.844, -7.335], [8.358, 0.054, -7.273], [4.21, 0.064, -7.282], [2.061, 7.337, -7.269], [6.262, 7.3, -7.239], [2.087, 2.952, -5.218], [2.087, 8.855, -5.218], [6.262, 2.952, -5.218], [6.262, 8.855, -5.218], [0.0, 10.331, -5.218], [0.0, 4.428, -5.218], [4.174, 10.331, -5.218], [4.174, 4.428, -5.218], [4.174, 5.904, -3.131], [4.174, 0.0, -3.131], [0.0, 5.904, -3.131], [0.0, 0.0, -3.131], [2.087, 1.476, -3.131], [2.087, 7.38, -3.131], [6.262, 1.476, -3.131], [6.262, 7.38, -3.131], [6.262, 8.855, -1.044], [6.262, 2.952, -1.044], [2.087, 8.855, -1.044], [2.087, 2.952, -1.044], [4.174, 4.428, -1.044], [4.174, 10.331, -1.044], [0.0, 4.428, -1.044], [0.0, 10.331, -1.044], [0.0, 0.0, 1.044], [0.0, 5.904, 1.044], [4.174, 0.0, 1.044], [4.174, 5.904, 1.044], [6.262, 7.38, 1.044], [6.262, 1.476, 1.044], [2.087, 7.38, 1.044], [2.087, 1.476, 1.044], [2.087, 2.952, 3.131], [2.087, 8.855, 3.131], [6.262, 2.952, 3.131], [6.262, 8.855, 3.131], [0.0, 10.331, 3.131], [0.0, 4.428, 3.131], [4.174, 10.331, 3.131], [4.174, 4.428, 3.131], [4.174, 5.904, 5.218], [4.174, 0.0, 5.218], [0.0, 5.904, 5.218], [0.0, 0.0, 5.218], [2.087, 1.476, 5.218], [2.087, 7.38, 5.218], [6.262, 1.476, 5.218], [6.262, 7.38, 5.218], [6.231, 8.948, 7.203], [0.022, 10.315, 7.276], [2.105, 8.86, 7.3], [4.137, 10.372, 7.295], [6.248, 2.932, 7.316], [4.171, 4.393, 7.323], [2.079, 2.923, 7.362], [8.34, 4.409, 7.355], [6.21, 7.45, 9.2], [0.024, 6.077, 9.297], [6.262, 1.305, 9.292], [2.2, 7.368, 9.362], [0.076, 11.694, 9.417], [4.237, 5.801, 9.454], [4.078, 11.738, 9.444], [2.052, 1.502, 9.523], [6.329, 8.907, 11.253], [6.398, 2.467, 11.514], [3.97, 10.326, 11.634], [0.064, 10.433, 11.655], [3.304, 4.78, 11.838], [5.612, 5.078, 11.832], [7.867, 5.897, 11.845], [1.629, 2.603, 11.874], [2.258, 7.633, 11.92], [7.814, 0.397, 12.955], [8.174, 7.992, 13.058], [7.905, 3.927, 13.073], [5.079, 0.255, 13.11], [4.505, 8.379, 13.13], [4.198, 3.0, 13.169], [2.002, 10.107, 13.15], [3.552, 5.878, 13.911], [6.214, 6.089, 14.25], [0.978, 5.847, 14.34], [6.416, 9.914, 14.447], [0.924, 2.082, 14.509], [6.428, 2.114, 14.575], [0.406, 9.831, 14.891], [3.805, 9.872, 14.913], [3.192, 2.025, 14.974], [2.208, 11.771, 15.8], [2.232, 7.81, 15.885], [5.006, 4.081, 15.91], [7.783, 7.762, 15.909], [4.988, 0.085, 15.894], [7.786, 0.091, 15.9], [4.979, 7.832, 15.917], [7.79, 4.089, 15.935], [2.258, 4.1, 15.958], [0.86, 2.031, 17.256], [6.397, 9.894, 17.237], [6.414, 2.052, 17.279], [0.813, 9.847, 17.344], [3.608, 5.974, 17.376], [3.635, 2.028, 17.376], [3.604, 9.858, 17.37], [6.385, 5.923, 17.405], [0.826, 5.958, 17.443], [5.022, 0.046, 18.685], [5.013, 7.937, 18.717], [5.008, 3.98, 18.735], [2.225, 0.055, 18.666], [2.224, 7.922, 18.742], [2.234, 3.983, 18.742], [7.796, 0.066, 18.676], [7.78, 7.942, 18.713], [7.802, 3.952, 18.72], [3.619, 9.912, 20.154], [3.624, 5.95, 20.154], [3.614, 2.003, 20.171], [0.838, 9.91, 20.15], [0.833, 5.947, 20.154], [0.842, 2.006, 20.122], [6.404, 9.91, 20.111], [6.403, 5.949, 20.123], [6.397, 2.006, 20.126], [2.226, 7.917, 21.538], [2.226, 3.974, 21.565], [2.216, 0.06, 21.531], [7.792, 7.928, 21.512], [7.79, 3.961, 21.511], [7.791, 0.062, 21.523], [5.006, 7.93, 21.527], [4.997, 3.958, 21.544], [5.009, 0.062, 21.531], [3.616, 9.922, 22.907], [3.627, 5.936, 22.954], [3.61, 2.009, 22.969], [0.838, 9.905, 22.93], [0.836, 5.931, 22.92], [0.835, 2.023, 22.924], [6.398, 9.912, 22.898], [6.391, 5.93, 22.854], [6.396, 2.018, 22.923], [2.216, 7.913, 24.269], [2.256, 3.981, 24.428], [2.195, 0.101, 24.38], [7.763, 7.909, 24.284], [7.828, 3.965, 24.325], [7.792, 0.048, 24.362], [4.992, 7.954, 24.352], [4.991, 3.941, 24.399], [4.996, 0.069, 24.395]]}, "structure_relaxed_in_r2scan": {"lattice_angstrom": [[8.349, 0.0, 0.0], [0.0, 11.807, 0.0], [2.554, 3.938, 40.868]], "species": ["Ta", "Ta", "Ta", "Ta", "Ta", "Ta", "Ta", "Ta", "Ta", "P", "Pd", "Pd", "Pd", "Pd", "Pd", "Pd", "Pd", "Pd", "P", "P", "Pd", "Pd", "Pd", "Pd", "Pd", "In", "P", "Pd", "In", "Pd", "Pd", "In", "In", "In", "P", "P", "In", "P", "In", "P", "In", "P", "In", "P", "In", "In", "In", "P", "P", "In", "In", "In", "In", "P", "P", "P", "P", "In", "In", "In", "In", "P", "P", "P", "P", "In", "In", "In", "In", "P", "P", "P", "P", "In", "In", "In", "In", "P", "P", "P", "P", "In", "In", "In", "In", "P", "P", "P", "P", "In", "In", "In", "In", "P", "P", "P", "P", "In", "P", "In", "P", "In", "P", "In", "P", "P", "In", "P", "P", "In", "In", "In", "P", "In", "In", "P", "P", "P", "Pd", "P", "In", "In", "Pd", "Pd", "Pd", "In", "Pd", "Pd", "Pd", "Pd", "In", "In", "Pd", "Pd", "Pd", "P", "P", "P", "Pd", "Pd", "Pd", "Pd", "Pd", "Pd", "Pd", "Pd", "Pd", "Ta", "Ta", "Ta", "Ta", "Ta", "Ta", "Ta", "Ta", "Ta", "Pd", "Pd", "Pd", "Pd", "Pd", "Pd", "Pd", "Pd", "Pd", "Pd", "Pd", "Pd", "Pd", "Pd", "Pd", "Pd", "Pd", "Pd", "Ta", "Ta", "Ta", "Ta", "Ta", "Ta", "Ta", "Ta", "Ta", "Pd", "Pd", "Pd", "Pd", "Pd", "Pd", "Pd", "Pd", "Pd", "Pd", "Pd", "Pd", "Pd", "Pd", "Pd", "Pd", "Pd", "Pd"], "cartesian_positions_angstrom": [[3.836, 1.97, -15.354], [0.942, 6.008, -15.262], [3.813, 5.935, -15.249], [3.882, 9.869, -15.099], [6.668, 2.053, -15.17], [6.577, 5.868, -15.182], [6.662, 9.926, -15.099], [1.088, 2.074, -15.026], [1.096, 9.844, -14.978], [8.067, 3.963, -13.897], [5.315, 0.202, -13.781], [5.202, 7.728, -13.739], [4.9, 3.968, -13.791], [7.957, 7.846, -13.678], [8.055, 0.094, -13.665], [2.52, 0.108, -13.554], [2.413, 7.449, -13.472], [2.129, 4.528, -13.424], [3.111, 2.376, -13.104], [2.932, 9.72, -12.848], [6.86, 5.499, -12.465], [6.459, 9.853, -12.465], [6.74, 2.564, -12.412], [1.052, 2.184, -12.034], [0.828, 9.79, -11.93], [4.107, 5.809, -11.801], [6.581, 7.666, -11.578], [4.425, 11.417, -11.351], [0.906, 6.504, -11.364], [4.238, 8.551, -11.265], [4.126, 2.487, -11.088], [7.08, 0.32, -11.102], [1.993, 0.203, -10.628], [6.439, 2.994, -9.628], [0.056, 4.675, -9.57], [4.217, 4.487, -9.547], [2.032, 8.576, -9.522], [8.329, 10.415, -9.443], [2.006, 3.066, -9.432], [4.105, 10.28, -9.343], [6.268, 8.824, -9.219], [6.298, 1.567, -7.398], [4.158, 5.843, -7.335], [2.109, 1.536, -7.337], [8.379, 5.867, -7.314], [8.37, 0.057, -7.269], [4.217, 0.053, -7.284], [2.09, 7.354, -7.276], [6.265, 7.291, -7.231], [2.087, 2.952, -5.218], [2.087, 8.855, -5.218], [6.262, 2.952, -5.218], [6.262, 8.855, -5.218], [0.0, 10.331, -5.218], [0.0, 4.428, -5.218], [4.174, 10.331, -5.218], [4.174, 4.428, -5.218], [4.174, 5.904, -3.131], [4.174, 0.0, -3.131], [0.0, 5.904, -3.131], [0.0, 0.0, -3.131], [2.087, 1.476, -3.131], [2.087, 7.38, -3.131], [6.262, 1.476, -3.131], [6.262, 7.38, -3.131], [6.262, 8.855, -1.044], [6.262, 2.952, -1.044], [2.087, 8.855, -1.044], [2.087, 2.952, -1.044], [4.174, 4.428, -1.044], [4.174, 10.331, -1.044], [0.0, 4.428, -1.044], [0.0, 10.331, -1.044], [0.0, 0.0, 1.044], [0.0, 5.904, 1.044], [4.174, 0.0, 1.044], [4.174, 5.904, 1.044], [6.262, 7.38, 1.044], [6.262, 1.476, 1.044], [2.087, 7.38, 1.044], [2.087, 1.476, 1.044], [2.087, 2.952, 3.131], [2.087, 8.855, 3.131], [6.262, 2.952, 3.131], [6.262, 8.855, 3.131], [0.0, 10.331, 3.131], [0.0, 4.428, 3.131], [4.174, 10.331, 3.131], [4.174, 4.428, 3.131], [4.174, 5.904, 5.218], [4.174, 0.0, 5.218], [0.0, 5.904, 5.218], [0.0, 0.0, 5.218], [2.087, 1.476, 5.218], [2.087, 7.38, 5.218], [6.262, 1.476, 5.218], [6.262, 7.38, 5.218], [6.246, 8.947, 7.21], [0.032, 10.317, 7.269], [2.114, 8.864, 7.297], [4.149, 10.368, 7.284], [6.26, 2.918, 7.321], [4.186, 4.386, 7.311], [2.086, 2.924, 7.359], [8.343, 4.408, 7.346], [6.241, 7.452, 9.212], [0.048, 6.068, 9.297], [6.272, 1.303, 9.309], [2.225, 7.351, 9.339], [0.094, 11.702, 9.407], [4.274, 5.783, 9.454], [4.086, 11.738, 9.434], [2.065, 1.515, 9.521], [6.333, 8.892, 11.294], [6.367, 2.441, 11.557], [3.972, 10.299, 11.6], [0.068, 10.444, 11.649], [3.311, 4.83, 11.82], [5.615, 5.064, 11.886], [7.881, 5.88, 11.836], [1.615, 2.672, 11.846], [2.265, 7.617, 11.883], [7.825, 0.404, 12.993], [8.23, 8.019, 13.052], [7.898, 3.919, 13.09], [5.087, 0.211, 13.112], [4.461, 8.374, 13.138], [4.115, 2.978, 13.189], [2.007, 10.118, 13.151], [3.572, 5.856, 13.986], [6.229, 6.115, 14.288], [0.968, 5.857, 14.336], [6.388, 9.912, 14.483], [0.94, 2.091, 14.506], [6.412, 2.13, 14.563], [0.393, 9.835, 14.858], [3.819, 9.898, 14.915], [3.206, 2.004, 15.021], [2.172, 11.741, 15.791], [2.23, 7.783, 15.912], [4.978, 4.078, 15.937], [7.777, 7.802, 15.918], [4.964, 0.114, 15.896], [7.776, 0.098, 15.92], [4.952, 7.839, 15.94], [7.782, 4.075, 15.94], [2.235, 4.117, 15.98], [0.838, 2.03, 17.285], [6.386, 9.909, 17.273], [6.421, 2.067, 17.291], [0.796, 9.871, 17.354], [3.615, 5.964, 17.401], [3.616, 2.03, 17.422], [3.612, 9.861, 17.385], [6.38, 5.929, 17.398], [0.818, 5.954, 17.442], [5.007, 0.054, 18.689], [5.005, 7.936, 18.725], [4.997, 3.975, 18.746], [2.215, 0.04, 18.667], [2.215, 7.935, 18.73], [2.226, 3.987, 18.757], [7.784, 0.065, 18.677], [7.775, 7.936, 18.707], [7.798, 3.97, 18.729], [3.612, 9.913, 20.166], [3.619, 5.962, 20.166], [3.609, 2.001, 20.19], [0.828, 9.91, 20.155], [0.828, 5.959, 20.154], [0.838, 2.002, 20.124], [6.398, 9.915, 20.116], [6.399, 5.944, 20.111], [6.396, 2.008, 20.128], [2.225, 7.931, 21.535], [2.226, 3.978, 21.565], [2.215, 0.064, 21.54], [7.787, 7.93, 21.503], [7.796, 3.963, 21.513], [7.793, 0.064, 21.524], [5.011, 7.932, 21.524], [4.996, 3.963, 21.554], [5.009, 0.068, 21.536], [3.617, 9.923, 22.93], [3.629, 5.937, 22.969], [3.605, 2.007, 22.979], [0.833, 9.899, 22.935], [0.838, 5.935, 22.929], [0.834, 2.022, 22.928], [6.392, 9.914, 22.91], [6.387, 5.933, 22.851], [6.392, 2.017, 22.93], [2.214, 7.909, 24.298], [2.252, 3.994, 24.431], [2.206, 0.084, 24.391], [7.748, 7.908, 24.289], [7.82, 3.967, 24.336], [7.791, 0.057, 24.377], [4.986, 7.943, 24.349], [4.996, 3.941, 24.412], [5.003, 0.069, 24.41]]}}, {"contact_face": "(110)", "contact_strains_percent": [-1.1, -1.5], "area_angstrom2": 98.6, "formula": "In54P52Pd60Ta28", "electron_barrier_eV": 0.0, "hole_barrier_eV": 1.33, "interface_energy_J_per_m2": 0.7, "rough_electron_barriers_at_the_semiconductors_upper_and_lower_faces_from_the_field_in_its_middle_eV": [-0.08, 0.09], "k_mesh": [4, 2, 1], "largest_force_eV_per_angstrom": 0.094, "relaxation_settled": true, "thickest_mixed_layer_angstrom": 0.9, "contact_atoms": 88, "contact_atoms_over_3.6_angstrom_from_the_semiconductors": 52, "structure_from_the_learned_potential": {"lattice_angstrom": [[-8.349, 0.0, 0.0], [-4.174, -11.807, 0.0], [3.941, 2.599, 41.589]], "species": ["Ta", "Ta", "Pd", "Pd", "Pd", "Pd", "Ta", "Pd", "Pd", "Ta", "Ta", "Pd", "Pd", "Pd", "Pd", "Pd", "Pd", "Pd", "Pd", "Pd", "Pd", "Ta", "Ta", "In", "Ta", "Ta", "Pd", "Pd", "Pd", "Pd", "P", "P", "P", "In", "In", "P", "In", "In", "In", "In", "P", "P", "In", "In", "P", "P", "P", "P", "P", "In", "In", "P", "In", "In", "In", "In", "P", "In", "P", "P", "P", "In", "In", "In", "In", "In", "P", "P", "P", "P", "In", "In", "In", "In", "P", "P", "P", "P", "In", "In", "In", "In", "P", "P", "P", "P", "In", "In", "In", "In", "P", "P", "P", "P", "In", "In", "In", "In", "P", "P", "P", "P", "In", "In", "In", "In", "P", "P", "P", "P", "In", "In", "P", "In", "In", "P", "P", "P", "In", "P", "P", "In", "P", "P", "In", "In", "P", "In", "In", "In", "In", "P", "P", "P", "Pd", "Pd", "Pd", "Pd", "Ta", "In", "Ta", "Ta", "Pd", "Pd", "Ta", "Pd", "Pd", "Pd", "Pd", "Pd", "Pd", "Pd", "Pd", "Pd", "Pd", "Ta", "Ta", "Pd", "Pd", "Ta", "Pd", "Pd", "Ta", "Ta", "Ta", "Ta", "Ta", "Ta", "Ta", "Pd", "Pd", "Pd", "Pd", "Pd", "Pd", "Pd", "Pd", "Pd", "Pd", "Ta", "Ta", "Ta", "Ta", "Ta", "Pd", "Pd", "Pd", "Pd", "Pd", "Pd", "Pd", "Pd", "Pd", "Pd"], "cartesian_positions_angstrom": [[-8.33, -3.176, -18.394], [-4.157, -10.275, -18.553], [-5.511, -3.194, -18.438], [-9.709, -10.282, -18.65], [-6.951, -10.284, -18.652], [-2.798, -3.194, -18.442], [-8.331, -7.916, -18.211], [-5.538, -7.915, -18.175], [-2.771, -7.914, -18.173], [-4.155, -5.567, -17.924], [-4.157, -0.825, -18.123], [-6.954, -0.807, -18.057], [-1.356, -0.807, -18.059], [-6.953, -5.546, -17.814], [-9.702, -5.546, -17.816], [-6.942, -3.081, -16.151], [-1.372, -3.082, -16.151], [-6.935, -7.74, -15.783], [-11.148, -10.232, -16.248], [-9.727, -7.743, -15.778], [-5.516, -10.233, -16.243], [-4.16, -7.886, -15.814], [-4.158, -3.106, -15.878], [-8.33, -10.186, -16.149], [-8.334, -0.712, -15.797], [-8.333, -5.343, -15.613], [-2.751, -0.73, -15.658], [-5.562, -0.727, -15.658], [-2.75, -5.357, -15.37], [-5.558, -5.356, -15.368], [-4.154, -1.565, -13.845], [-8.328, -7.1, -13.868], [-4.15, -6.56, -13.828], [-10.808, -9.224, -13.758], [-5.864, -9.212, -13.756], [-8.322, -1.502, -13.445], [-6.331, -3.237, -13.558], [-1.975, -3.225, -13.558], [-4.16, -0.081, -11.638], [-8.334, -0.026, -11.396], [-6.259, -10.357, -11.529], [-10.407, -10.357, -11.525], [-8.337, -5.94, -11.536], [-4.157, -5.814, -11.376], [-6.275, -4.427, -11.339], [-2.041, -4.421, -11.34], [-4.164, -1.448, -9.451], [-8.338, -7.394, -9.436], [-8.339, -1.449, -9.304], [-6.276, -8.877, -9.424], [-10.402, -8.876, -9.421], [-4.163, -7.438, -9.43], [-6.261, -2.909, -9.311], [-2.07, -2.908, -9.308], [-8.344, -5.915, -7.312], [-4.17, 0.001, -7.309], [-6.247, -4.448, -7.294], [-4.169, -5.933, -7.315], [-2.09, -4.448, -7.293], [-6.267, -10.321, -7.322], [-10.42, -10.322, -7.321], [0.004, 0.044, -7.251], [-6.262, -2.952, -5.218], [-2.087, -2.952, -5.218], [-6.262, -8.855, -5.218], [-10.436, -8.855, -5.218], [-8.349, -7.38, -5.218], [-4.174, -7.38, -5.218], [-4.174, -1.476, -5.218], [-8.349, -1.476, -5.218], [-4.174, 0.0, -3.131], [0.0, 0.0, -3.131], [-4.174, -5.904, -3.131], [-8.349, -5.904, -3.131], [-6.262, -4.428, -3.131], [-2.087, -4.428, -3.131], [-6.262, -10.331, -3.131], [-10.436, -10.331, -3.131], [-6.262, -8.855, -1.044], [-10.436, -8.855, -1.044], [-2.087, -2.952, -1.044], [-6.262, -2.952, -1.044], [-4.174, -1.476, -1.044], [-8.349, -1.476, -1.044], [-4.174, -7.38, -1.044], [-8.349, -7.38, -1.044], [-4.174, -5.904, 1.044], [-8.349, -5.904, 1.044], [0.0, 0.0, 1.044], [-4.174, 0.0, 1.044], [-6.262, -10.331, 1.044], [-10.436, -10.331, 1.044], [-2.087, -4.428, 1.044], [-6.262, -4.428, 1.044], [-2.087, -2.952, 3.131], [-6.262, -2.952, 3.131], [-10.436, -8.855, 3.131], [-6.262, -8.855, 3.131], [-4.174, -7.38, 3.131], [-8.349, -7.38, 3.131], [-8.349, -1.476, 3.131], [-4.174, -1.476, 3.131], [0.0, 0.0, 5.218], [-4.174, 0.0, 5.218], [-8.349, -5.904, 5.218], [-4.174, -5.904, 5.218], [-2.087, -4.428, 5.218], [-6.262, -4.428, 5.218], [-10.436, -10.331, 5.218], [-6.262, -10.331, 5.218], [-6.288, -8.777, 7.217], [-10.409, -8.804, 7.263], [-4.188, -1.581, 7.202], [-2.095, -2.994, 7.306], [-6.29, -2.991, 7.316], [-8.372, -1.509, 7.352], [-4.174, -7.375, 7.335], [-8.343, -7.302, 7.389], [-8.304, -11.935, 9.229], [-6.32, -10.334, 9.203], [-10.392, -10.449, 9.214], [-0.047, 0.046, 9.36], [-2.12, -4.497, 9.375], [-6.214, -4.34, 9.494], [-8.309, -5.811, 9.491], [-4.221, -5.991, 9.476], [-3.706, -1.421, 11.392], [-6.854, -9.514, 11.504], [-10.103, -9.564, 11.519], [-5.941, -3.012, 11.701], [-2.39, -3.687, 11.756], [-4.348, -7.043, 11.846], [-8.449, -6.617, 11.932], [-8.463, -0.094, 11.918], [-9.982, -5.783, 13.605], [-9.984, -10.648, 14.0], [-7.163, -10.639, 13.984], [-7.125, -5.834, 13.744], [-4.456, -1.12, 13.709], [-8.566, -3.441, 14.138], [-4.39, -10.495, 13.864], [-4.38, -5.707, 13.85], [-1.705, -1.19, 13.301], [-7.152, -1.187, 13.495], [-8.548, -8.303, 13.602], [-5.761, -3.479, 14.298], [-3.042, -3.441, 14.297], [-5.726, -8.188, 13.501], [-11.348, -8.198, 13.467], [-2.979, -5.734, 16.126], [-5.757, -5.726, 16.166], [-11.374, -10.461, 16.354], [-2.999, -1.041, 15.908], [-5.76, -10.473, 16.342], [-5.784, -1.043, 16.011], [-8.553, -5.74, 16.135], [-8.56, -10.47, 16.263], [-7.175, -8.103, 15.849], [-9.928, -8.104, 15.837], [-8.575, -1.005, 16.042], [-7.192, -3.366, 16.661], [-1.594, -3.355, 16.648], [-4.384, -3.356, 16.576], [-4.376, -8.076, 15.988], [-4.397, -10.322, 18.642], [-4.393, -0.866, 18.479], [-8.57, -3.231, 18.91], [-4.381, -5.604, 18.602], [-8.562, -7.962, 18.318], [-7.19, -10.31, 18.726], [-7.214, -0.892, 18.381], [-3.016, -3.215, 18.999], [-7.184, -5.594, 18.567], [-11.36, -7.972, 18.22], [-9.936, -10.313, 18.732], [-1.594, -0.892, 18.355], [-5.761, -3.215, 19.003], [-9.939, -5.592, 18.56], [-5.752, -7.967, 18.224], [-8.567, -0.724, 20.871], [-4.388, -3.066, 21.255], [-8.564, -5.434, 20.989], [-4.388, -7.806, 20.678], [-8.563, -10.155, 21.016], [-3.01, -0.727, 20.767], [-7.192, -3.054, 21.392], [-3.003, -5.431, 21.0], [-7.195, -7.808, 20.591], [-11.372, -10.151, 21.134], [-5.763, -0.726, 20.77], [-1.584, -3.055, 21.393], [-5.769, -5.431, 21.002], [-9.928, -7.808, 20.592], [-5.755, -10.15, 21.135]]}, "structure_relaxed_in_r2scan": {"lattice_angstrom": [[-8.349, 0.0, 0.0], [-4.174, -11.807, 0.0], [3.946, 2.695, 41.634]], "species": ["Ta", "Ta", "Pd", "Pd", "Pd", "Pd", "Ta", "Pd", "Pd", "Ta", "Ta", "Pd", "Pd", "Pd", "Pd", "Pd", "Pd", "Pd", "Pd", "Pd", "Pd", "Ta", "Ta", "In", "Ta", "Ta", "Pd", "Pd", "Pd", "Pd", "P", "P", "P", "In", "In", "P", "In", "In", "In", "In", "P", "P", "In", "In", "P", "P", "P", "P", "P", "In", "In", "P", "In", "In", "In", "In", "P", "In", "P", "P", "P", "In", "In", "In", "In", "In", "P", "P", "P", "P", "In", "In", "In", "In", "P", "P", "P", "P", "In", "In", "In", "In", "P", "P", "P", "P", "In", "In", "In", "In", "P", "P", "P", "P", "In", "In", "In", "In", "P", "P", "P", "P", "In", "In", "In", "In", "P", "P", "P", "P", "In", "In", "P", "In", "In", "P", "P", "P", "In", "P", "P", "In", "P", "P", "In", "In", "P", "In", "In", "In", "In", "P", "P", "P", "Pd", "Pd", "Pd", "Pd", "Ta", "In", "Ta", "Ta", "Pd", "Pd", "Ta", "Pd", "Pd", "Pd", "Pd", "Pd", "Pd", "Pd", "Pd", "Pd", "Pd", "Ta", "Ta", "Pd", "Pd", "Ta", "Pd", "Pd", "Ta", "Ta", "Ta", "Ta", "Ta", "Ta", "Ta", "Pd", "Pd", "Pd", "Pd", "Pd", "Pd", "Pd", "Pd", "Pd", "Pd", "Ta", "Ta", "Ta", "Ta", "Ta", "Pd", "Pd", "Pd", "Pd", "Pd", "Pd", "Pd", "Pd", "Pd", "Pd"], "cartesian_positions_angstrom": [[-8.333, -3.171, -18.381], [-4.155, -10.226, -18.659], [-5.508, -3.215, -18.417], [-9.7, -10.287, -18.711], [-6.963, -10.286, -18.711], [-2.804, -3.213, -18.421], [-8.332, -7.922, -18.236], [-5.553, -7.919, -18.158], [-2.76, -7.918, -18.15], [-4.159, -5.59, -17.903], [-4.153, -0.83, -18.247], [-6.959, -0.806, -18.15], [-1.349, -0.802, -18.15], [-6.964, -5.564, -17.813], [-9.701, -5.562, -17.814], [-6.956, -3.076, -16.14], [-1.362, -3.082, -16.137], [-6.923, -7.745, -15.729], [-11.132, -10.223, -16.316], [-9.738, -7.744, -15.727], [-5.53, -10.222, -16.315], [-4.157, -7.891, -15.789], [-4.157, -3.1, -15.941], [-8.331, -10.171, -16.186], [-8.331, -0.68, -15.853], [-8.331, -5.297, -15.607], [-2.766, -0.724, -15.746], [-5.55, -0.721, -15.744], [-2.756, -5.32, -15.355], [-5.556, -5.319, -15.36], [-4.167, -1.525, -13.875], [-8.331, -7.038, -13.883], [-4.159, -6.485, -13.861], [-10.841, -9.275, -13.781], [-5.826, -9.271, -13.78], [-8.337, -1.558, -13.462], [-6.303, -3.242, -13.554], [-2.023, -3.238, -13.554], [-4.164, -0.1, -11.659], [-8.339, -0.032, -11.451], [-6.272, -10.368, -11.536], [-10.405, -10.37, -11.534], [-8.339, -5.941, -11.528], [-4.164, -5.81, -11.378], [-6.281, -4.431, -11.324], [-2.048, -4.43, -11.324], [-4.167, -1.451, -9.445], [-8.342, -7.396, -9.421], [-8.342, -1.442, -9.327], [-6.278, -8.885, -9.439], [-10.405, -8.885, -9.438], [-4.167, -7.44, -9.426], [-6.264, -2.906, -9.314], [-2.07, -2.906, -9.314], [-8.345, -5.913, -7.323], [-4.17, 0.004, -7.325], [-6.25, -4.446, -7.282], [-4.171, -5.934, -7.33], [-2.091, -4.446, -7.282], [-6.266, -10.318, -7.315], [-10.423, -10.318, -7.315], [0.004, 0.04, -7.274], [-6.262, -2.952, -5.218], [-2.087, -2.952, -5.218], [-6.262, -8.855, -5.218], [-10.436, -8.855, -5.218], [-8.349, -7.38, -5.218], [-4.174, -7.38, -5.218], [-4.174, -1.476, -5.218], [-8.349, -1.476, -5.218], [-4.174, 0.0, -3.131], [0.0, 0.0, -3.131], [-4.174, -5.904, -3.131], [-8.349, -5.904, -3.131], [-6.262, -4.428, -3.131], [-2.087, -4.428, -3.131], [-6.262, -10.331, -3.131], [-10.436, -10.331, -3.131], [-6.262, -8.855, -1.044], [-10.436, -8.855, -1.044], [-2.087, -2.952, -1.044], [-6.262, -2.952, -1.044], [-4.174, -1.476, -1.044], [-8.349, -1.476, -1.044], [-4.174, -7.38, -1.044], [-8.349, -7.38, -1.044], [-4.174, -5.904, 1.044], [-8.349, -5.904, 1.044], [0.0, 0.0, 1.044], [-4.174, 0.0, 1.044], [-6.262, -10.331, 1.044], [-10.436, -10.331, 1.044], [-2.087, -4.428, 1.044], [-6.262, -4.428, 1.044], [-2.087, -2.952, 3.131], [-6.262, -2.952, 3.131], [-10.436, -8.855, 3.131], [-6.262, -8.855, 3.131], [-4.174, -7.38, 3.131], [-8.349, -7.38, 3.131], [-8.349, -1.476, 3.131], [-4.174, -1.476, 3.131], [0.0, 0.0, 5.218], [-4.174, 0.0, 5.218], [-8.349, -5.904, 5.218], [-4.174, -5.904, 5.218], [-2.087, -4.428, 5.218], [-6.262, -4.428, 5.218], [-10.436, -10.331, 5.218], [-6.262, -10.331, 5.218], [-6.287, -8.776, 7.226], [-10.396, -8.808, 7.278], [-4.184, -1.569, 7.206], [-2.096, -2.991, 7.313], [-6.283, -2.988, 7.324], [-8.37, -1.514, 7.332], [-4.17, -7.377, 7.327], [-8.338, -7.294, 7.386], [-8.277, -11.927, 9.247], [-6.294, -10.336, 9.201], [-10.387, -10.474, 9.202], [-0.037, 0.033, 9.362], [-2.126, -4.482, 9.377], [-6.198, -4.326, 9.501], [-8.304, -5.778, 9.499], [-4.212, -5.99, 9.476], [-3.616, -1.41, 11.417], [-6.889, -9.447, 11.461], [-10.104, -9.509, 11.477], [-5.963, -3.034, 11.74], [-2.415, -3.729, 11.786], [-4.355, -7.046, 11.866], [-8.452, -6.551, 11.946], [-8.434, -0.12, 11.93], [-9.968, -5.766, 13.604], [-9.97, -10.652, 13.978], [-7.161, -10.613, 13.968], [-7.122, -5.808, 13.733], [-4.462, -1.118, 13.707], [-8.568, -3.451, 14.201], [-4.384, -10.527, 13.874], [-4.376, -5.661, 13.864], [-1.686, -1.17, 13.331], [-7.163, -1.198, 13.531], [-8.548, -8.301, 13.554], [-5.759, -3.444, 14.351], [-3.033, -3.434, 14.341], [-5.726, -8.2, 13.477], [-11.345, -8.213, 13.445], [-2.97, -5.783, 16.103], [-5.772, -5.774, 16.144], [-11.382, -10.477, 16.325], [-3.011, -1.071, 15.947], [-5.752, -10.509, 16.314], [-5.794, -1.072, 16.058], [-8.55, -5.765, 16.185], [-8.563, -10.508, 16.237], [-7.188, -8.137, 15.844], [-9.923, -8.145, 15.834], [-8.577, -1.042, 16.123], [-7.195, -3.404, 16.708], [-1.588, -3.385, 16.697], [-4.38, -3.452, 16.671], [-4.384, -8.094, 15.968], [-4.388, -10.327, 18.633], [-4.394, -0.94, 18.507], [-8.567, -3.293, 19.016], [-4.379, -5.6, 18.608], [-8.56, -8.007, 18.312], [-7.202, -10.354, 18.676], [-7.22, -0.921, 18.45], [-2.999, -3.234, 19.077], [-7.177, -5.639, 18.561], [-11.35, -8.028, 18.191], [-9.927, -10.362, 18.681], [-1.594, -0.922, 18.421], [-5.779, -3.234, 19.078], [-9.946, -5.638, 18.548], [-5.764, -8.02, 18.197], [-8.568, -0.681, 20.908], [-4.388, -2.978, 21.311], [-8.561, -5.37, 21.019], [-4.386, -7.675, 20.62], [-8.562, -10.065, 20.999], [-3.02, -0.641, 20.835], [-7.185, -2.962, 21.466], [-2.998, -5.338, 21.05], [-7.182, -7.742, 20.569], [-11.374, -10.068, 21.073], [-5.756, -0.644, 20.826], [-1.592, -2.958, 21.468], [-5.773, -5.342, 21.052], [-9.94, -7.734, 20.566], [-5.748, -10.077, 21.07]]}}], "notes_on_the_results": {"notes": ["at electron barriers under 0.09 eV the Fermi level is inside r²SCAN's own conduction band, whose electrons may hold the barrier up", "in 3 of its 4 cells the two crystals have mixed, so the interface isn't abrupt: the barrier there is that of the mixed layer found, and not of the contact's own crystal and face, and the interface energy includes the heat of that reaction, as far as this thin cell and short search let it go", "the search could add or remove atoms at the chemical potentials given, as if from a reservoir, and the interface energy includes what that gained; had the two crystals been their only source, with pure elements left over, the same cells would give 0.99 J/m², or less if those elements reacted in turn"]}, "run_times": ["structure search with the learned potential PET-MAD, 7 runs (92 to 203 atoms): 548 to 1,363 s each on 16 vCPUs (AMD EPYC, Intel Xeon).", "r²SCAN relaxation in our DFT code, 3 runs (194 to 203 atoms): 131 to 229 s each on 60 vCPUs (AMD EPYC, Intel Xeon).", "r²SCAN single point in our DFT code (203 atoms): 479 s on 60 vCPUs (AMD EPYC).", "r²SCAN relaxation in our DFT code (92 atoms): 60 s on 16 vCPUs (AMD EPYC).", "r²SCAN single point in our DFT code (92 atoms): 127 s on 16 vCPUs (Intel Xeon).", "r²SCAN single point in our DFT code, 2 runs (194 to 201 atoms): 154 to 235 s each on 60 vCPUs (AMD EPYC, Intel Xeon)."]}